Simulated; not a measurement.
{"formula": "LaAu8Bi3", "space_group": "R3m", "property": "orbital make-up of the electronic states", "method": {"name": "r²SCAN, with Löwdin's projections of the states", "program": "our DFT code", "known_error": "In our tests on 61 crystals, our DFT code and VASP agreed within 0.05 eV on a centre and 1 point on a share nine times in ten, but another choice of orbitals often changes a share by 10 to 60% of itself, and typically moves a centre by 0.1 eV, or by 0.3 for an early metal's d and 0.7 for a metal's p."}, "notes": ["Our DFT code projects the states on free atoms' orbitals, made orthogonal by Löwdin's method, and our own script averages over energy, so counts and shares are approximate.", "A shell's centre is the mean energy of the middle 80% of its filled states, over all its element's atoms, and its marks are the means around their 10% and 90% points. Its count includes its share of the bonds, so a formally empty shell has one too.", "Energies are from the Fermi level, and states are counted down to −12 eV, or −17 for La 5d, Bi 6s and Bi 6p. A shell may have gaps between its marks, so its centre is a mean and needn't be a level. Weight in a distant band can pull a mark far out, and the centre too.", "Densities of states are of both spins, and are converged to about 5%, except beside narrow peaks and in dips. Those at the Fermi level are averaged over about 0.1 eV, so beside a steep edge they take in its tail.", "The rest of the states lies in shells that aren't named, such as most elements' outer s, or in no orbital, as between the atoms. Most metals' empty p shells aren't projected on, so their neighbours' counts and shares take in part of that weight.", "The d shell of La is wide enough to take in part of the neighbours' states, so its weight in the filled states and at the Fermi level can be too high.", "The f shell of La is empty in the free atom, so its count is mixed in from other states, and its weight in the filled states and at the Fermi level depends much on the projection.", "These states are calculated without spin–orbit coupling, which would split Au 5d and Bi 6p."], "structure": {"cell": {"a": 5.685, "c": 28.14}, "sites": [["La", "3a", 0, 0, 0], ["Au", "3a", 0, 0, 0.1875], ["Au", "3a", 0, 0, 0.687], ["Au", "9b", 0.1661, 0.8339, 0.2712], ["Au", "9b", 0.1674, 0.8326, 0.7702], ["Bi", "3a", 0, 0, 0.3799], ["Bi", "3a", 0, 0, 0.5025], ["Bi", "3a", 0, 0, 0.8712]], "relaxed_in": "r²SCAN", "starting_structure": "a calculated one from the Alexandria database"}, "values": {"filled_shells": {"La 5d": {"electrons_per_atom": 2.1, "centre_eV": -3.53, "lower_mark_eV": -7.3, "upper_mark_eV": -0.5}, "La 4f": {"electrons_per_atom": 0.2, "centre_eV": -2.6, "lower_mark_eV": -5.6, "upper_mark_eV": -0.3}, "Au 5d": {"electrons_per_atom": 9.7, "centre_eV": -4.57, "lower_mark_eV": -6.1, "upper_mark_eV": -2.8}, "Bi 6s": {"electrons_per_atom": 1.9, "centre_eV": -10.94, "lower_mark_eV": -12.5, "upper_mark_eV": -4.7}, "Bi 6p": {"electrons_per_atom": 3.3, "centre_eV": -3.17, "lower_mark_eV": -6.6, "upper_mark_eV": -0.7}}, "states_at_the_fermi_level_per_eV_per_atom": 0.23, "mean_states_per_eV_per_atom_in_ranges_from_the_fermi_level": {"−1.5 to 0 eV": 0.4, "−0.3 to 0 eV": 0.27, "0 to 0.3 eV": 0.27, "0 to 1.5 eV": 0.48}, "shares_at_the_fermi_level_percent": {"Bi 6p": 41, "La 5d": 17, "Au 5d": 14, "La 4f": 2, "Bi 6s": 1, "the rest": 25}, "states_at_the_fermi_level_per_eV_per_atom_of_its_element": {"La 5d": 0.47, "La 4f": 0.045, "Au 5d": 0.051, "Bi 6s": 0.014, "Bi 6p": 0.38}}, "ground_state": {"method": "r²SCAN", "program": "our DFT code", "energy_above_hull_meV_per_atom": 51, "magnetic_order": "none"}, "notes_on_the_results": {"notes": ["Within 1.5 eV of the Fermi level the density of states, per eV and atom and averaged over about 0.1 eV, is highest (1.01) at the upper end of that range. Within 1.5 eV of the Fermi level it is lowest (0.23) at the Fermi level.", "The remaining notes are on the crystal's structure and ground state.", "Spin–orbit coupling takes the ground state's density of states at the Fermi level from 0.23 to 0.30 per eV per atom."]}, "run_times": {"this_property": ["Our DFT code, r²SCAN single point with density of states (12 atoms, 8×8×8 k-mesh, 14×14×14 k-mesh for the density of states): 2.2 min on 16 vCPUs (AMD EPYC)."]}}